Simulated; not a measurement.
{"series": "Dopants on 0.926% of the Ge sites of SiGe (2.2×10²⁰ cm⁻³)", "what_changes": "the dopant", "about": "These values are gathered from the members' own records, and the series may have further members that aren't given here. A pair of members is compared in the methods that have both. The methods disagree on it if two put it in opposite orders, each by more than any stated margin, and it's otherwise too close to tell if one is within that margin. Signs are counted likewise. A percentage is null where the mean size is within the margin. Agreement between methods doesn't show that they're right.", "quantities": [{"quantity": "free electrons for each dopant, with holes negative", "methods_and_checks": ["Plane-wave PAW calculations in VASP 6.6.1 (our patched build) of ordered supercells with the undoped lattice, on r²SCAN's structures (with rVV10 in a layered host), with no spin–orbit coupling. Our own script unfolds their bands onto the host's."], "members": [{"member": "B", "r²SCAN": -1.0, "TASK": -1.0, "LAK": -1.0}, {"member": "C", "r²SCAN": 0.0, "TASK": 0.0, "LAK": 0.0}, {"member": "N", "note": "It lowers its site's symmetry to the point group 3m. In r²SCAN, TASK and LAK it has a moment. In TASK a band edge isn't well defined. In r²SCAN and LAK other states lie between the host's edges, so the cell's own gap is narrower.", "r²SCAN": 0.0, "TASK": 0.0, "LAK": 0.0}, {"member": "Al", "r²SCAN": -1.0, "TASK": -1.0, "LAK": -1.0}, {"member": "P", "r²SCAN": 1.0, "TASK": 1.0, "LAK": 1.0}, {"member": "Ga", "r²SCAN": -1.0, "TASK": -1.0, "LAK": -1.0}, {"member": "In", "r²SCAN": -1.0, "TASK": -1.0, "LAK": -1.0}, {"member": "Sn", "r²SCAN": 0.0, "TASK": 0.0, "LAK": 0.0}, {"member": "Sb", "r²SCAN": 1.0, "TASK": 1.0, "LAK": 1.0}, {"member": "Bi", "r²SCAN": 1.0, "TASK": 1.0, "LAK": 1.0}], "agreement": {"margin": 0.15, "all methods": {"on_each_member's_sign": {"agree": 7, "disagree": 0, "too_close_to_tell": 3}, "on_each_pair's_order": {"agree": 33, "disagree": 0, "too_close_to_tell": 12}}, "TASK against r²SCAN": {"on_each_member's_sign": {"agree": 7, "disagree": 0, "too_close_to_tell": 3}, "on_each_pair's_order": {"agree": 33, "disagree": 0, "too_close_to_tell": 12}, "mean_difference": 0.0, "mean_absolute_difference_as_percent_of_the_mean_size": 0.0, "mean_absolute_difference_in_changes_between_members_as_percent_of_their_mean_size": 0.0}, "LAK against r²SCAN": {"on_each_member's_sign": {"agree": 7, "disagree": 0, "too_close_to_tell": 3}, "on_each_pair's_order": {"agree": 33, "disagree": 0, "too_close_to_tell": 12}, "mean_difference": 0.0, "mean_absolute_difference_as_percent_of_the_mean_size": 0.0, "mean_absolute_difference_in_changes_between_members_as_percent_of_their_mean_size": 0.0}}}, {"quantity": "the change in the gap between the host's band edges, at the undoped lattice, in eV", "methods_and_checks": ["Plane-wave PAW calculations in VASP 6.6.1 (our patched build) of ordered supercells with the undoped lattice, on r²SCAN's structures (with rVV10 in a layered host), with no spin–orbit coupling. Our own script unfolds their bands onto the host's. None of these functionals has the carriers' dynamical screening, which narrows a real doped crystal's gap, and only the hybrid has part of their exchange. The gap's narrowing by carriers missed our check: for Si in β-Ga₂O₃ and Zn in GaAs, HSE06 gave only about 12% of that inferred from measurements, and the meta-GGAs about 5%. For 11 isovalent dopants in tetrahedral hosts and In₂O₃, HSE06's change of gap, with the lattice free, always had the measured sign, and a median error of 0.02 eV, or 18% (15 to 34% in the meta-GGAs). It missed our check on the differences between one host's dopants. The array's shape matters. For 147 dopants in two shapes of cell, scaled to one concentration, r²SCAN's change of gap differed by a median of 0.012 eV (28% of it), and for one in ten by over 0.04 eV, or more than its own size. The edges are the host's own, at Γ and at 0.83 of the way from Γ to X, and each is the mean of any states that the dopant splits, at one k-point of the cell. Its own states, a split-off one or another valley may lie further into the gap."], "members": [{"member": "B", "r²SCAN": -0.007, "TASK": -0.01, "LAK": -0.008}, {"member": "C", "r²SCAN": -0.002, "TASK": -0.006, "LAK": -0.004}, {"member": "N", "note": "It lowers its site's symmetry to the point group 3m. In r²SCAN, TASK and LAK it has a moment. In TASK a band edge isn't well defined. In r²SCAN and LAK other states lie between the host's edges, so the cell's own gap is narrower.", "r²SCAN": 0.002, "LAK": -0.004}, {"member": "Al", "r²SCAN": -0.021, "TASK": -0.026, "LAK": -0.024}, {"member": "P", "r²SCAN": -0.01, "TASK": -0.017, "LAK": -0.013}, {"member": "Ga", "r²SCAN": -0.023, "TASK": -0.026, "LAK": -0.026}, {"member": "In", "r²SCAN": -0.045, "TASK": -0.052, "LAK": -0.053}, {"member": "Sn", "r²SCAN": -0.006, "TASK": -0.007, "LAK": -0.007}, {"member": "Sb", "r²SCAN": -0.009, "TASK": -0.016, "LAK": -0.01}, {"member": "Bi", "r²SCAN": -0.02, "TASK": -0.032, "LAK": -0.024}], "agreement": {"margin": 0.01, "all methods": {"on_each_member's_sign": {"agree": 4, "disagree": 0, "too_close_to_tell": 6}, "on_each_pair's_order": {"agree": 22, "disagree": 0, "too_close_to_tell": 23}}, "LAK against r²SCAN": {"on_each_member's_sign": {"agree": 4, "disagree": 0, "too_close_to_tell": 6}, "on_each_pair's_order": {"agree": 26, "disagree": 0, "too_close_to_tell": 19}, "mean_difference": -0.0032, "mean_absolute_difference_as_percent_of_the_mean_size": 22.1, "mean_absolute_difference_in_changes_between_members_as_percent_of_their_mean_size": 16.9}, "TASK against r²SCAN": {"on_each_member's_sign": {"agree": 4, "disagree": 0, "too_close_to_tell": 5}, "on_each_pair's_order": {"agree": 18, "disagree": 0, "too_close_to_tell": 18}, "mean_difference": -0.00544, "mean_absolute_difference_as_percent_of_the_mean_size": 34.3, "mean_absolute_difference_in_changes_between_members_as_percent_of_their_mean_size": 25.6}}}, {"quantity": "the change in the gap once the lattice is free, in eV", "methods_and_checks": ["Plane-wave PAW calculations in VASP 6.6.1 (our patched build) of ordered supercells with the undoped lattice, on r²SCAN's structures (with rVV10 in a layered host), with no spin–orbit coupling. Our own script unfolds their bands onto the host's. None of these functionals has the carriers' dynamical screening, which narrows a real doped crystal's gap, and only the hybrid has part of their exchange. The gap's narrowing by carriers missed our check: for Si in β-Ga₂O₃ and Zn in GaAs, HSE06 gave only about 12% of that inferred from measurements, and the meta-GGAs about 5%. For 11 isovalent dopants in tetrahedral hosts and In₂O₃, HSE06's change of gap, with the lattice free, always had the measured sign, and a median error of 0.02 eV, or 18% (15 to 34% in the meta-GGAs). It missed our check on the differences between one host's dopants. The array's shape matters. For 147 dopants in two shapes of cell, scaled to one concentration, r²SCAN's change of gap differed by a median of 0.012 eV (28% of it), and for one in ten by over 0.04 eV, or more than its own size. The edges are the host's own, at Γ and at 0.83 of the way from Γ to X, and each is the mean of any states that the dopant splits, at one k-point of the cell. Its own states, a split-off one or another valley may lie further into the gap. To that is added the undoped host's change of gap, in r²SCAN, under the strain that would free the doped cell."], "members": [{"member": "B", "r²SCAN": -0.014, "TASK": -0.018, "LAK": -0.016}, {"member": "C", "r²SCAN": -0.012, "TASK": -0.015, "LAK": -0.013}, {"member": "N", "note": "It lowers its site's symmetry to the point group 3m. In r²SCAN, TASK and LAK it has a moment. In TASK a band edge isn't well defined. In r²SCAN and LAK other states lie between the host's edges, so the cell's own gap is narrower.", "r²SCAN": -0.005, "LAK": -0.011}, {"member": "Al", "r²SCAN": -0.02, "TASK": -0.024, "LAK": -0.023}, {"member": "P", "r²SCAN": -0.013, "TASK": -0.02, "LAK": -0.015}, {"member": "Ga", "r²SCAN": -0.022, "TASK": -0.026, "LAK": -0.026}, {"member": "In", "r²SCAN": -0.041, "TASK": -0.048, "LAK": -0.049}, {"member": "Sn", "r²SCAN": -0.003, "TASK": -0.004, "LAK": -0.003}, {"member": "Sb", "r²SCAN": -0.006, "TASK": -0.013, "LAK": -0.007}, {"member": "Bi", "r²SCAN": -0.015, "TASK": -0.028, "LAK": -0.02}], "agreement": {"margin": 0.01, "all methods": {"on_each_member's_sign": {"agree": 7, "disagree": 0, "too_close_to_tell": 3}, "on_each_pair's_order": {"agree": 17, "disagree": 0, "too_close_to_tell": 28}}, "LAK against r²SCAN": {"on_each_member's_sign": {"agree": 7, "disagree": 0, "too_close_to_tell": 3}, "on_each_pair's_order": {"agree": 17, "disagree": 0, "too_close_to_tell": 28}, "mean_difference": -0.0032, "mean_absolute_difference_as_percent_of_the_mean_size": 21.2, "mean_absolute_difference_in_changes_between_members_as_percent_of_their_mean_size": 24.8}, "TASK against r²SCAN": {"on_each_member's_sign": {"agree": 7, "disagree": 0, "too_close_to_tell": 2}, "on_each_pair's_order": {"agree": 14, "disagree": 0, "too_close_to_tell": 22}, "mean_difference": -0.00556, "mean_absolute_difference_as_percent_of_the_mean_size": 34.2, "mean_absolute_difference_in_changes_between_members_as_percent_of_their_mean_size": 31.7}}}, {"quantity": "the Fermi level's depth into the valence band, in eV", "methods_and_checks": ["Plane-wave PAW calculations in VASP 6.6.1 (our patched build) of ordered supercells with the undoped lattice, on r²SCAN's structures (with rVV10 in a layered host), with no spin–orbit coupling. Our own script unfolds their bands onto the host's. The rise of the absorption edge, or of the Fermi level over the valence edge, missed our check: for 10 donors in oxides and GaN, HSE06's was always above the measured one, by a median of 0.24 eV, or 82%, and the meta-GGAs' by 0.23 to 0.29 eV. It had the right order in 39 of the 41 pairs of one lab's samples that differ by over 0.05 eV. Between two shapes of cell, for 120 donors and acceptors in r²SCAN, the dopant's effect on the Fermi level differed by a median of 0.006 eV (2% of its depth), and for one in ten by over 0.04 eV (9%). Its effect on the mass differed by under 4% of the mass for nine in ten."], "members": [{"member": "B", "r²SCAN": 0.135, "TASK": 0.151, "LAK": 0.132}, {"member": "Al", "r²SCAN": 0.133, "TASK": 0.148, "LAK": 0.129}, {"member": "Ga", "r²SCAN": 0.133, "TASK": 0.149, "LAK": 0.129}, {"member": "In", "r²SCAN": 0.127, "TASK": 0.141, "LAK": 0.12}], "agreement": {"margin": 0.03, "all methods": {"on_each_member's_sign": {"agree": 4, "disagree": 0}, "on_each_pair's_order": {"agree": 0, "disagree": 0, "too_close_to_tell": 6}}, "TASK against r²SCAN": {"on_each_member's_sign": {"agree": 4, "disagree": 0}, "on_each_pair's_order": {"agree": 0, "disagree": 0, "too_close_to_tell": 6}, "mean_difference": 0.0152, "mean_absolute_difference_as_percent_of_the_mean_size": 11.6, "mean_absolute_difference_in_changes_between_members_as_percent_of_their_mean_size": null}, "LAK against r²SCAN": {"on_each_member's_sign": {"agree": 4, "disagree": 0}, "on_each_pair's_order": {"agree": 0, "disagree": 0, "too_close_to_tell": 6}, "mean_difference": -0.0045, "mean_absolute_difference_as_percent_of_the_mean_size": 3.4, "mean_absolute_difference_in_changes_between_members_as_percent_of_their_mean_size": null}}}, {"quantity": "the holes' optical mass, in free electron masses", "methods_and_checks": ["Plane-wave PAW calculations in VASP 6.6.1 (our patched build) of ordered supercells with the undoped lattice, on r²SCAN's structures (with rVV10 in a layered host), with no spin–orbit coupling. Our own script unfolds their bands onto the host's. The masses missed our check against measured plasma energies: for 10 pairs of host and dopant, HSE06's median error was 32%, and the meta-GGAs' 19 to 34%. In HSE06, Mo in In₂O₃ got no mass, and counts as a miss. P in Ge was within 1%, Sn in In₂O₃ about 10% too light, C in GaAs 45% too heavy, and Nb in SrTiO₃ 65% too light. Two labs' masses for Al in ZnO themselves differ by a factor of 1.8. Between two shapes of cell, for 120 donors and acceptors in r²SCAN, the dopant's effect on the Fermi level differed by a median of 0.006 eV (2% of its depth), and for one in ten by over 0.04 eV (9%). Its effect on the mass differed by under 4% of the mass for nine in ten."], "members": [{"member": "B", "r²SCAN": 0.282, "TASK": 0.258, "LAK": 0.298}, {"member": "Al", "r²SCAN": 0.284, "TASK": 0.26, "LAK": 0.301}, {"member": "Ga", "r²SCAN": 0.282, "TASK": 0.259, "LAK": 0.3}, {"member": "In", "r²SCAN": 0.291, "TASK": 0.267, "LAK": 0.313}], "agreement": {"margin": 0.02, "all methods": {"on_each_member's_sign": {"agree": 4, "disagree": 0}, "on_each_pair's_order": {"agree": 0, "disagree": 0, "too_close_to_tell": 6}}, "TASK against r²SCAN": {"on_each_member's_sign": {"agree": 4, "disagree": 0}, "on_each_pair's_order": {"agree": 0, "disagree": 0, "too_close_to_tell": 6}, "mean_difference": -0.0237, "mean_absolute_difference_as_percent_of_the_mean_size": 8.3, "mean_absolute_difference_in_changes_between_members_as_percent_of_their_mean_size": null}, "LAK against r²SCAN": {"on_each_member's_sign": {"agree": 4, "disagree": 0}, "on_each_pair's_order": {"agree": 0, "disagree": 0, "too_close_to_tell": 6}, "mean_difference": 0.0183, "mean_absolute_difference_as_percent_of_the_mean_size": 6.4, "mean_absolute_difference_in_changes_between_members_as_percent_of_their_mean_size": null}}}, {"quantity": "the holes' optical mass over that of the undoped host's rigid bands with as many, less one, in %", "methods_and_checks": ["Plane-wave PAW calculations in VASP 6.6.1 (our patched build) of ordered supercells with the undoped lattice, on r²SCAN's structures (with rVV10 in a layered host), with no spin–orbit coupling. Our own script unfolds their bands onto the host's. Between two shapes of cell, for 120 donors and acceptors in r²SCAN, the dopant's effect on the Fermi level differed by a median of 0.006 eV (2% of its depth), and for one in ten by over 0.04 eV (9%). Its effect on the mass differed by under 4% of the mass for nine in ten."], "members": [{"member": "B", "r²SCAN": 1.0, "TASK": 1.0, "LAK": 1.0}, {"member": "Al", "r²SCAN": 1.0, "TASK": 2.0, "LAK": 2.0}, {"member": "Ga", "r²SCAN": 1.0, "TASK": 1.0, "LAK": 1.0}, {"member": "In", "r²SCAN": 4.0, "TASK": 4.0, "LAK": 6.0}], "agreement": {"margin": 8.0, "all methods": {"on_each_member's_sign": {"agree": 0, "disagree": 0, "too_close_to_tell": 4}, "on_each_pair's_order": {"agree": 0, "disagree": 0, "too_close_to_tell": 6}}, "TASK against r²SCAN": {"on_each_member's_sign": {"agree": 0, "disagree": 0, "too_close_to_tell": 4}, "on_each_pair's_order": {"agree": 0, "disagree": 0, "too_close_to_tell": 6}, "mean_difference": 0.25, "mean_absolute_difference_as_percent_of_the_mean_size": null, "mean_absolute_difference_in_changes_between_members_as_percent_of_their_mean_size": null}, "LAK against r²SCAN": {"on_each_member's_sign": {"agree": 0, "disagree": 0, "too_close_to_tell": 4}, "on_each_pair's_order": {"agree": 0, "disagree": 0, "too_close_to_tell": 6}, "mean_difference": 0.75, "mean_absolute_difference_as_percent_of_the_mean_size": null, "mean_absolute_difference_in_changes_between_members_as_percent_of_their_mean_size": null}}}, {"quantity": "the lattice's mean linear strain over the dopants' density, in Å³", "methods_and_checks": ["r²SCAN in VASP 6.6.1 (our patched build): the stress of an ordered supercell, relaxed at the undoped lattice, over the host's stiffness. Against measured lattices, for 17 dopants in Si, Ge, diamond, GaAs, GaSb and two oxides, the median error in the strain over the dopants' density was 0.25 Å³, or 9%, with every sign right, which passed our check. In those oxides, Nb's in SrTiO₃ was 1% too large, and Sn's in In₂O₃ 37% too small. It has no layered host."], "members": [{"member": "B", "r²SCAN": -7.34}, {"member": "C", "r²SCAN": -9.49}, {"member": "N", "note": "It lowers its site's symmetry to the point group 3m. In r²SCAN, TASK and LAK it has a moment. In TASK a band edge isn't well defined. In r²SCAN and LAK other states lie between the host's edges, so the cell's own gap is narrower.", "r²SCAN": -6.82}, {"member": "Al", "r²SCAN": 1.15}, {"member": "P", "r²SCAN": -2.64}, {"member": "Ga", "r²SCAN": 0.16}, {"member": "In", "r²SCAN": 3.52}, {"member": "Sn", "r²SCAN": 3.49}, {"member": "Sb", "r²SCAN": 2.74}, {"member": "Bi", "r²SCAN": 4.25}]}, {"quantity": "the scattering potential for holes, in eV Å³", "methods_and_checks": ["Plane-wave PAW calculations in VASP 6.6.1 (our patched build) of ordered supercells with the undoped lattice, on r²SCAN's structures (with rVV10 in a layered host), with no spin–orbit coupling. Our own script unfolds their bands onto the host's. The array folds host states near the valence edge onto each other, and the dopant's self-consistent potential mixes them. The scattering potential is the root-mean-square matrix element between those that first become nearly level, about 0.14 eV from the edge and 0.38 Å⁻¹ apart, times the cell's volume. Where a second band is nearly level at the same wavevector, the mean includes the element with it too, which may be zero by symmetry. In the Born approximation the rate of scattering between them goes as its square. It isn't a mobility, and says nothing of scattering between other states. It's left out where the dopant mixes them strongly with further levels. It hasn't been checked against measurements."], "members": [{"member": "B", "r²SCAN": 45.0, "TASK": 49.0, "LAK": 47.0}, {"member": "Al", "r²SCAN": 84.0, "TASK": 95.0, "LAK": 92.0}, {"member": "Ga", "r²SCAN": 86.0, "TASK": 98.0, "LAK": 95.0}, {"member": "In", "r²SCAN": 150.0, "TASK": 170.0, "LAK": 170.0}], "agreement": {"margin": 10.0, "all methods": {"on_each_member's_sign": {"agree": 4, "disagree": 0}, "on_each_pair's_order": {"agree": 5, "disagree": 0, "too_close_to_tell": 1}}, "TASK against r²SCAN": {"on_each_member's_sign": {"agree": 4, "disagree": 0}, "on_each_pair's_order": {"agree": 5, "disagree": 0, "too_close_to_tell": 1}, "mean_difference": 11.8, "mean_absolute_difference_as_percent_of_the_mean_size": 12.9, "mean_absolute_difference_in_changes_between_members_as_percent_of_their_mean_size": 15.5}, "LAK against r²SCAN": {"on_each_member's_sign": {"agree": 4, "disagree": 0}, "on_each_pair's_order": {"agree": 5, "disagree": 0, "too_close_to_tell": 1}, "mean_difference": 9.75, "mean_absolute_difference_as_percent_of_the_mean_size": 10.7, "mean_absolute_difference_in_changes_between_members_as_percent_of_their_mean_size": 17.4}}}, {"quantity": "the gap between the cell's own filled and empty bands, at the undoped lattice, in eV", "methods_and_checks": ["Plane-wave PAW calculations in VASP 6.6.1 (our patched build) of ordered supercells with the undoped lattice, on r²SCAN's structures (with rVV10 in a layered host), with no spin–orbit coupling. Our own script unfolds their bands onto the host's. It's over the k-points that were run, and counts the dopant's own bands. It's negative where they overlap, and isn't given where the carriers are clearly free or a band is partly filled."], "members": [{"member": "C", "r²SCAN": 0.756, "TASK": 1.076, "LAK": 1.092}, {"member": "N", "note": "It lowers its site's symmetry to the point group 3m. In r²SCAN, TASK and LAK it has a moment. In TASK a band edge isn't well defined. In r²SCAN and LAK other states lie between the host's edges, so the cell's own gap is narrower.", "r²SCAN": 0.503, "TASK": 0.806, "LAK": 0.836}, {"member": "Sn", "r²SCAN": 0.763, "TASK": 1.093, "LAK": 1.102}], "agreement": {"margin": 0.01, "all methods": {"on_each_member's_sign": {"agree": 3, "disagree": 0}, "on_each_pair's_order": {"agree": 2, "disagree": 0, "too_close_to_tell": 1}}, "TASK against r²SCAN": {"on_each_member's_sign": {"agree": 3, "disagree": 0}, "on_each_pair's_order": {"agree": 2, "disagree": 0, "too_close_to_tell": 1}, "mean_difference": 0.318, "mean_absolute_difference_as_percent_of_the_mean_size": 47.1, "mean_absolute_difference_in_changes_between_members_as_percent_of_their_mean_size": 10.4}, "LAK against r²SCAN": {"on_each_member's_sign": {"agree": 3, "disagree": 0}, "on_each_pair's_order": {"agree": 2, "disagree": 0, "too_close_to_tell": 1}, "mean_difference": 0.336, "mean_absolute_difference_as_percent_of_the_mean_size": 49.9, "mean_absolute_difference_in_changes_between_members_as_percent_of_their_mean_size": 2.3}}}, {"quantity": "the scattering potential for electrons, in eV Å³", "methods_and_checks": ["Plane-wave PAW calculations in VASP 6.6.1 (our patched build) of ordered supercells with the undoped lattice, on r²SCAN's structures (with rVV10 in a layered host), with no spin–orbit coupling. Our own script unfolds their bands onto the host's. The array folds host states near the conduction edge onto each other, and the dopant's self-consistent potential mixes them. The scattering potential is the root-mean-square matrix element between those that first become nearly level, about 0.00 eV from the edge and 0.38 Å⁻¹ apart, times the cell's volume. Where a second band is nearly level at the same wavevector, the mean includes the element with it too, which may be zero by symmetry. In the Born approximation the rate of scattering between them goes as its square. It isn't a mobility, and says nothing of scattering between other states. It's left out where the dopant mixes them strongly with further levels. It hasn't been checked against measurements."], "members": [{"member": "C", "r²SCAN": 75.0, "TASK": 110.0, "LAK": 73.0}, {"member": "P", "r²SCAN": 54.0, "TASK": 74.0, "LAK": 55.0}, {"member": "Sn", "r²SCAN": 18.0, "TASK": 22.0, "LAK": 17.0}, {"member": "Sb", "r²SCAN": 27.0, "TASK": 45.0, "LAK": 31.0}, {"member": "Bi", "r²SCAN": 85.0, "TASK": 130.0, "LAK": 110.0}], "agreement": {"margin": 10.0, "all methods": {"on_each_member's_sign": {"agree": 5, "disagree": 0}, "on_each_pair's_order": {"agree": 8, "disagree": 0, "too_close_to_tell": 2}}, "TASK against r²SCAN": {"on_each_member's_sign": {"agree": 5, "disagree": 0}, "on_each_pair's_order": {"agree": 8, "disagree": 0, "too_close_to_tell": 2}, "mean_difference": 24.4, "mean_absolute_difference_as_percent_of_the_mean_size": 47.1, "mean_absolute_difference_in_changes_between_members_as_percent_of_their_mean_size": 54.4}, "LAK against r²SCAN": {"on_each_member's_sign": {"agree": 5, "disagree": 0}, "on_each_pair's_order": {"agree": 8, "disagree": 0, "too_close_to_tell": 2}, "mean_difference": 5.4, "mean_absolute_difference_as_percent_of_the_mean_size": 12.7, "mean_absolute_difference_in_changes_between_members_as_percent_of_their_mean_size": 32.4}}}, {"quantity": "the Fermi level's depth into the conduction band, in eV", "methods_and_checks": ["Plane-wave PAW calculations in VASP 6.6.1 (our patched build) of ordered supercells with the undoped lattice, on r²SCAN's structures (with rVV10 in a layered host), with no spin–orbit coupling. Our own script unfolds their bands onto the host's. The rise of the absorption edge, or of the Fermi level over the valence edge, missed our check: for 10 donors in oxides and GaN, HSE06's was always above the measured one, by a median of 0.24 eV, or 82%, and the meta-GGAs' by 0.23 to 0.29 eV. It had the right order in 39 of the 41 pairs of one lab's samples that differ by over 0.05 eV. Between two shapes of cell, for 120 donors and acceptors in r²SCAN, the dopant's effect on the Fermi level differed by a median of 0.006 eV (2% of its depth), and for one in ten by over 0.04 eV (9%). Its effect on the mass differed by under 4% of the mass for nine in ten."], "members": [{"member": "P", "r²SCAN": 0.102, "TASK": 0.099, "LAK": 0.098}, {"member": "Sb", "r²SCAN": 0.105, "TASK": 0.103, "LAK": 0.103}, {"member": "Bi", "r²SCAN": 0.104}], "agreement": {"margin": 0.03, "all methods": {"on_each_member's_sign": {"agree": 2, "disagree": 0}, "on_each_pair's_order": {"agree": 0, "disagree": 0, "too_close_to_tell": 1}}, "TASK against r²SCAN": {"on_each_member's_sign": {"agree": 2, "disagree": 0}, "on_each_pair's_order": {"agree": 0, "disagree": 0, "too_close_to_tell": 1}, "mean_difference": -0.0025, "mean_absolute_difference_as_percent_of_the_mean_size": 2.4, "mean_absolute_difference_in_changes_between_members_as_percent_of_their_mean_size": null}, "LAK against r²SCAN": {"on_each_member's_sign": {"agree": 2, "disagree": 0}, "on_each_pair's_order": {"agree": 0, "disagree": 0, "too_close_to_tell": 1}, "mean_difference": -0.003, "mean_absolute_difference_as_percent_of_the_mean_size": 2.9, "mean_absolute_difference_in_changes_between_members_as_percent_of_their_mean_size": null}}}, {"quantity": "the electrons' optical mass, in free electron masses", "methods_and_checks": ["Plane-wave PAW calculations in VASP 6.6.1 (our patched build) of ordered supercells with the undoped lattice, on r²SCAN's structures (with rVV10 in a layered host), with no spin–orbit coupling. Our own script unfolds their bands onto the host's. The masses missed our check against measured plasma energies: for 10 pairs of host and dopant, HSE06's median error was 32%, and the meta-GGAs' 19 to 34%. In HSE06, Mo in In₂O₃ got no mass, and counts as a miss. P in Ge was within 1%, Sn in In₂O₃ about 10% too light, C in GaAs 45% too heavy, and Nb in SrTiO₃ 65% too light. Two labs' masses for Al in ZnO themselves differ by a factor of 1.8. Between two shapes of cell, for 120 donors and acceptors in r²SCAN, the dopant's effect on the Fermi level differed by a median of 0.006 eV (2% of its depth), and for one in ten by over 0.04 eV (9%). Its effect on the mass differed by under 4% of the mass for nine in ten."], "members": [{"member": "P", "r²SCAN": 0.319, "TASK": 0.311, "LAK": 0.331}, {"member": "Sb", "r²SCAN": 0.321, "TASK": 0.314, "LAK": 0.338}, {"member": "Bi", "r²SCAN": 0.348}], "agreement": {"margin": 0.03, "all methods": {"on_each_member's_sign": {"agree": 2, "disagree": 0}, "on_each_pair's_order": {"agree": 0, "disagree": 0, "too_close_to_tell": 1}}, "TASK against r²SCAN": {"on_each_member's_sign": {"agree": 2, "disagree": 0}, "on_each_pair's_order": {"agree": 0, "disagree": 0, "too_close_to_tell": 1}, "mean_difference": -0.0075, "mean_absolute_difference_as_percent_of_the_mean_size": 2.3, "mean_absolute_difference_in_changes_between_members_as_percent_of_their_mean_size": null}, "LAK against r²SCAN": {"on_each_member's_sign": {"agree": 2, "disagree": 0}, "on_each_pair's_order": {"agree": 0, "disagree": 0, "too_close_to_tell": 1}, "mean_difference": 0.0145, "mean_absolute_difference_as_percent_of_the_mean_size": 4.5, "mean_absolute_difference_in_changes_between_members_as_percent_of_their_mean_size": null}}}, {"quantity": "the electrons' optical mass over that of the undoped host's rigid bands with as many, less one, in %", "methods_and_checks": ["Plane-wave PAW calculations in VASP 6.6.1 (our patched build) of ordered supercells with the undoped lattice, on r²SCAN's structures (with rVV10 in a layered host), with no spin–orbit coupling. Our own script unfolds their bands onto the host's. Between two shapes of cell, for 120 donors and acceptors in r²SCAN, the dopant's effect on the Fermi level differed by a median of 0.006 eV (2% of its depth), and for one in ten by over 0.04 eV (9%). Its effect on the mass differed by under 4% of the mass for nine in ten."], "members": [{"member": "P", "r²SCAN": 2.0, "TASK": 2.0, "LAK": 5.0}, {"member": "Sb", "r²SCAN": 3.0, "TASK": 4.0, "LAK": 7.0}, {"member": "Bi", "r²SCAN": 12.0}], "agreement": {"margin": 8.0, "all methods": {"on_each_member's_sign": {"agree": 0, "disagree": 0, "too_close_to_tell": 2}, "on_each_pair's_order": {"agree": 0, "disagree": 0, "too_close_to_tell": 1}}, "TASK against r²SCAN": {"on_each_member's_sign": {"agree": 0, "disagree": 0, "too_close_to_tell": 2}, "on_each_pair's_order": {"agree": 0, "disagree": 0, "too_close_to_tell": 1}, "mean_difference": 0.5, "mean_absolute_difference_as_percent_of_the_mean_size": null, "mean_absolute_difference_in_changes_between_members_as_percent_of_their_mean_size": null}, "LAK against r²SCAN": {"on_each_member's_sign": {"agree": 0, "disagree": 0, "too_close_to_tell": 2}, "on_each_pair's_order": {"agree": 0, "disagree": 0, "too_close_to_tell": 1}, "mean_difference": 3.5, "mean_absolute_difference_as_percent_of_the_mean_size": null, "mean_absolute_difference_in_changes_between_members_as_percent_of_their_mean_size": null}}}]}